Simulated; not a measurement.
{"formula": "NaCl·H2O", "space_group": "Pmma", "property": "effective masses", "method": {"name": "r²SCAN+rVV10 without spin–orbit coupling or phonons, as the bare bands' conductivity masses, averaged over each edge's carriers at 300 K", "program": "The DFT code and BoltzTraP2 26.3.1", "known_error": "We have no test on bands as narrow as its holes', whose masses depend strongly on the functional, and whose real carriers often hop as small polarons, while in our tests the electrons' masses of 12 semiconductors were 8% off HSE06's."}, "notes": ["The layers lie in the ab plane.", "A carrier's mass is the harmonic mean over directions.", "The distance to the next band is the least at one k-point, among the states within 0.1 eV of the edge.", "Coordinates of k are in the reciprocal axes of the conventional cell.", "The remaining notes are on the crystal's structure and ground state.", "The gap in r²SCAN+rVV10 is typically 20 to 30% too narrow, by our tests."], "structure": {"cell": {"a": 6.556, "b": 3.981, "c": 5.249}, "sites": [["Na", "2a", 0, 0, 0], ["O", "2e", 0.25, 0, 0.3182], ["H", "4k", 0.25, 0.1901, 0.4355], ["Cl", "2f", 0.25, 0.5, 0.7847]], "relaxed_in": "r²SCAN+rVV10", "starting_structure": "a calculated one, made by putting other elements into a structure from the Materials Project or the Crystallography Open Database and relaxing it with the learned potential PET-OMat"}, "values": {"electron_mass_mₑ": 0.46, "electron_masses_by_direction_mₑ": {"along c": 0.42, "along a": 0.48, "along b": 0.49}, "electron_mass_within_layers_mₑ": 0.48, "electron_density_of_states_mass_mₑ": 0.46, "effective_density_of_conduction_states_at_300_K_per_cm3": 7.8e+18, "conduction_bottom_at": "Γ", "distance_to_the_next_conduction_band_eV": 1.55, "hole_mass_mₑ": 6.1, "hole_masses_by_direction_mₑ": {"along a": 3.3, "along c": 8.2, "along b": 17}, "hole_mass_within_layers_mₑ": 5.5, "hole_density_of_states_mass_mₑ": 9.3, "effective_density_of_valence_states_at_300_K_per_cm3": 7.2e+20, "valence_top_at": "zone-boundary point k = (0, 0.5, 0)", "distance_to_the_next_valence_band_eV": 0.0}, "ground_state": {"method": "r²SCAN+rVV10", "program": "dft", "energy_above_hull_meV_per_atom": 14, "magnetic_order": "none"}, "run_times": {"this_property": ["r²SCAN+rVV10 single point with band energies, 3 runs (10 atoms, 72 k-points): from 7 s (bands at 1 k-point) to 11 s (bands at 81 k-points) on 4 vCPUs (Intel Xeon), summing to 26 s.", "r²SCAN+rVV10 single point with band energies, 4 runs (10 atoms, 72 k-points): from 3 s (bands at 249 k-points) to 7 s (bands at 320 k-points) on 16 vCPUs, summing to 17 s.", "BoltzTraP2, band interpolation and Boltzmann transport (10 atoms, 7 bands, 609 irreducible k-points): 43 s on 4 vCPUs (AMD EPYC).", "Together these used 9.1 vCPU-minutes."]}}